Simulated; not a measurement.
{"material": "amorphous SiO₂/largely crystalline HfO₂ with an oxide layer of 50% Nb and 50% Tb", "family": "dipole layers between amorphous silica and largely crystalline hafnia", "design": {"dopant": "Nb", "codopant": "Tb", "share": 50}, "added_cations_1e14_per_cm2": {"Nb": 3.63, "Tb": 3.63}, "method": "Learned potentials made this structure. NEP89 quenched the two films, and PET-MAD relaxed them, and then, with every mass set to 25 u, melted the middle of the stack at 5000 K, held it at 3200 K for 4.5 ps, cooled it to 1400 K in 9 ps and then to 100 K, and relaxed it. r²SCAN in our DFT code at 500 eV (PAW, Γ point, dipole correction) then relaxed it for up to 12 steps, towards 0.12 eV/Å. Atoms tagged 0 stayed where the potentials put them, and those tagged 2 moved as one body. The undoped stacks' and crystalline oxides' values were calculated beforehand in our DFT code, with the same PAW files. A threshold shift is the vacuum step of a blank, which is the same stack with a layer of HfO₂, less this stack's. The learned potential is poor for open 4f shells, so it melted Y in place of Tb, and only the DFT relaxation tells the two apart. There Tb is trivalent, with its 4f electrons held in the core, so their levels are left out of the gap.", "check_against_measurements": "This method missed its check: for six elements, differences between mean shifts were 0.32 V off, where 0.25 was allowed and predicting no change gives 0.44. That supports a large change's direction, and not its size. The other quantities are unchecked. No measured shift was compared for Nb. No measured shift was compared for Tb.", "limits": "There is no silicon channel, gate metal or fixed charge, and the layer was put at the interface by hand. The potentials have no explicit long-range electrostatics. PET-MAD's energies favour large dipoles more than r²SCAN's do, so it probably exaggerates differences between layers. The slab's free faces can set its gap. The melt's height is fixed by an assumed volume for each oxide, which the added thickness mostly repeats.", "note": "This is one small glass. Its step scatters from glass to glass by 0.6 to 1.2 V, depending on the layer, so only the mean of many is a prediction. A state's shares are as our DFT code divides it among the atoms, and another division would give other shares.", "caution": "Some of these results are doubtful; see the notes after them.", "zero_of_the_shifts": "The blank only adds HfO₂ to HfO₂, which should shift nothing, yet its vacuum step lies 0.26 ± 0.05 V from that of the stack with no layer, for an unknown cause. So the zero of these shifts is unsure by about that much, and those from the blank were mostly more negative than the measured ones. This layer's mean shift is negative from the blank and positive from the stack with no layer, so the calculation doesn't show which way it moves a threshold.", "threshold_shift_of_all_cells_V": {"mean": -0.138, "standard_error": 0.072, "cells": 128, "mean_from_the_stack_with_no_layer": 0.127}, "r2SCAN": {"vacuum_step_hafnia_less_silica_eV": -1.645, "slab_gap_eV": 3.298, "highest_filled_state_shares": {"Si": 0.0, "O": 0.94, "Hf": 0.04, "Tb": 0.02, "Nb": 0.01}, "lowest_empty_state_shares": {"Si": 0.0, "O": 0.32, "Hf": 0.05, "Tb": 0.01, "Nb": 0.62}, "threshold_shift_V": -0.048, "largest_force_left_eV_per_angstrom": 0.113, "dopants": {"Nb": {"effective_coordination_number": 5.01, "oxygen_bond_angstrom": 1.947, "share_of_its_oxygens_on_Si": 0.11, "share_of_its_oxygens_on_Hf": 0.72}, "Tb": {"effective_coordination_number": 5.81, "oxygen_bond_angstrom": 2.303, "share_of_its_oxygens_on_Si": 0.37, "share_of_its_oxygens_on_Hf": 0.47}}, "Si_O_Si_bridges": 44, "oxygens_on_one_Si": 8, "O_O_bonds": 0}, "structure_from_the_learned_potentials": {"cell_angstrom": [10.5, 10.5, 30.0], "elements": "Si O O O O O Si O O O O O Si Si O Si O O O Si O O O Si O Si Si Si O O Si Si O Si Si Si O O O Si Si O Si O O Si O O O O O Si O Si O O O O Si O Si O Si O O O O O O O O O O O O O O O Hf Hf O O O O O Hf Hf Hf Hf O O O O O O O Hf O Hf Hf O Hf O Hf Hf O O O O O Hf O O O O O O Hf O O O Hf O O Hf Hf O Hf O O Hf O Hf Hf O Hf O O O O O O Hf Hf O O O O O O O O O Tb Nb O O O Tb Nb O Tb Tb O O O Nb Nb", "tags": "110111110011111110000100100001110110001000001000001010101010001011100111111222121221212111212211212222212221112112122112121111122212212211122211111111111111111111111111", "positions_angstrom": [[10.373, 1.293, 11.899], [9.26, 3.198, 18.616], [5.498, 1.942, 8.031], [4.356, 6.955, 18.659], [10.392, 1.851, 10.391], [3.822, 7.475, 10.292], [2.501, 6.764, 9.695], [7.363, 0.088, 14.291], [8.62, 5.064, 6.931], [3.021, 6.167, 8.237], [3.469, 1.737, 12.669], [7.768, 4.377, 11.551], [5.339, 7.716, 10.819], [6.709, 3.978, 12.71], [3.174, 6.787, 13.163], [1.277, 9.695, 13.344], [6.232, 6.389, 11.008], [2.45, 4.68, 6.028], [6.457, 4.384, 8.26], [3.416, 8.642, 6.492], [3.221, 0.674, 7.671], [8.297, 5.902, 9.455], [1.993, 8.897, 7.288], [6.089, 3.212, 7.209], [0.595, 8.355, 13.875], [8.752, 9.887, 7.553], [2.376, 6.126, 6.722], [6.188, 8.374, 8.043], [5.011, 3.895, 6.205], [4.113, 1.676, 10.183], [2.122, 5.671, 12.527], [4.756, 1.931, 11.683], [9.232, 0.253, 6.254], [7.824, 5.929, 11.015], [7.357, 1.08, 13.01], [0.744, 7.982, 7.815], [3.233, 3.182, 8.024], [9.786, 8.64, 7.726], [1.184, 7.659, 9.346], [7.53, 5.58, 8.047], [8.826, 3.444, 6.832], [0.48, 1.343, 7.871], [0.002, 1.269, 6.312], [3.533, 9.895, 5.462], [1.931, 5.873, 10.933], [3.462, 3.5, 6.424], [7.404, 2.807, 6.361], [4.726, 8.61, 7.425], [8.807, 0.345, 8.872], [3.287, 2.171, 5.518], [4.164, 8.314, 14.954], [3.953, 1.818, 8.573], [0.795, 2.357, 12.739], [2.821, 0.724, 6.065], [2.756, 4.198, 12.631], [9.991, 2.781, 5.905], [5.369, 3.421, 11.948], [9.069, 2.975, 8.374], [3.914, 8.267, 13.335], [6.768, 6.92, 7.625], [9.789, 1.638, 8.931], [0.836, 6.633, 6.884], [2.319, 2.761, 13.197], [7.237, 9.408, 7.379], [5.164, 8.384, 12.31], [8.81, 1.052, 12.295], [6.735, 5.005, 13.934], [3.229, 7.18, 5.811], [1.272, 0.677, 5.55], [8.71, 6.795, 12.03], [9.683, 10.111, 16.453], [6.084, 8.594, 9.661], [5.998, 1.909, 19.856], [9.49, 8.168, 18.434], [8.714, 1.901, 20.848], [10.022, 5.341, 24.489], [1.965, 5.347, 24.528], [7.533, 3.599, 22.72], [0.22, 4.193, 17.399], [0.817, 0.092, 24.109], [9.426, 5.191, 15.976], [10.059, 3.591, 22.532], [1.966, 8.841, 24.528], [1.142, 4.252, 19.4], [4.766, 5.353, 24.47], [9.69, 0.044, 20.421], [3.397, 8.846, 22.994], [10.184, 3.464, 20.456], [4.8, 3.64, 20.334], [7.458, 1.558, 16.852], [4.768, 1.852, 24.472], [4.009, 5.713, 15.881], [10.059, 7.093, 22.532], [4.808, 7.098, 22.512], [1.339, 7.015, 19.914], [7.078, 5.483, 16.8], [8.65, 5.349, 23.016], [7.136, 7.159, 18.543], [8.649, 1.849, 23.016], [0.817, 7.094, 24.111], [7.535, 7.101, 22.721], [6.058, 0.101, 24.104], [4.767, 8.85, 24.468], [7.635, 10.127, 16.177], [0.818, 3.593, 24.111], [2.279, 0.093, 22.71], [4.807, 3.596, 22.515], [10.209, 2.549, 16.064], [6.198, 5.005, 20.336], [3.989, 4.105, 18.527], [6.059, 3.6, 24.103], [9.737, 5.761, 18.479], [6.066, 8.906, 20.49], [7.207, 5.351, 24.533], [4.052, 0.24, 18.529], [2.281, 3.596, 22.713], [10.022, 8.849, 24.488], [3.67, 3.861, 16.514], [1.806, 5.475, 17.16], [1.969, 1.842, 24.528], [7.28, 2.628, 13.555], [6.059, 7.101, 24.1], [5.35, 3.144, 16.091], [3.492, 5.196, 20.864], [2.627, 5.758, 19.125], [5.834, 6.962, 20.0], [3.292, 9.561, 20.668], [3.398, 1.846, 22.996], [7.21, 1.852, 24.538], [7.531, 0.102, 22.722], [2.245, 0.498, 19.639], [7.207, 8.852, 24.534], [3.397, 5.348, 22.996], [5.063, 0.029, 20.448], [2.278, 7.096, 22.709], [8.649, 8.852, 23.015], [8.993, 8.742, 20.965], [3.512, 0.757, 15.773], [9.193, 5.271, 20.924], [4.806, 0.099, 22.515], [10.027, 1.843, 24.485], [10.057, 0.089, 22.529], [9.94, 7.035, 20.247], [7.711, 1.914, 18.811], [0.711, 9.626, 19.457], [7.875, 7.974, 15.903], [2.372, 8.576, 16.938], [0.045, 7.494, 16.296], [1.521, 0.355, 17.526], [0.577, 10.345, 12.036], [2.341, 2.917, 14.832], [2.83, 9.404, 12.966], [5.732, 9.443, 16.793], [9.527, 6.841, 13.978], [3.854, 9.9, 16.808], [0.708, 1.587, 20.356], [0.905, 5.746, 13.6], [1.174, 0.313, 14.541], [5.583, 7.041, 16.593], [1.253, 1.569, 15.988], [3.545, 1.787, 20.798], [2.137, 6.882, 15.426], [7.349, 3.659, 15.638], [6.024, 0.924, 12.053], [1.932, 2.859, 17.271], [8.362, 0.123, 18.92], [8.619, 6.623, 17.205], [0.342, 9.034, 17.419]]}, "structure_after_r2SCAN": {"cell_angstrom": [10.5, 10.5, 30.0], "elements": "Si O O O O O Si O O O O O Si Si O Si O O O Si O O O Si O Si Si Si O O Si Si O Si Si Si O O O Si Si O Si O O Si O O O O O Si O Si O O O O Si O Si O Si O O O O O O O O O O O O O O O Hf Hf O O O O O Hf Hf Hf Hf O O O O O O O Hf O Hf Hf O Hf O Hf Hf O O O O O Hf O O O O O O Hf O O O Hf O O Hf Hf O Hf O O Hf O Hf Hf O Hf O O O O O O Hf Hf O O O O O O O O O Tb Nb O O O Tb Nb O Tb Tb O O O Nb Nb", "tags": "110111110011111110000100100001110110001000001000001010101010001011100111111222121221212111212211212222212221112112122112121111122212212211122211111111111111111111111111", "positions_angstrom": [[10.271, 1.056, 11.814], [8.954, 2.852, 18.35], [5.498, 1.942, 8.031], [4.116, 6.569, 18.478], [10.359, 1.81, 10.4], [3.734, 7.454, 10.307], [2.45, 6.722, 9.671], [7.234, -0.166, 14.16], [8.62, 5.064, 6.931], [3.021, 6.167, 8.237], [3.375, 1.494, 12.613], [7.659, 4.226, 11.412], [5.278, 7.609, 10.769], [6.654, 3.767, 12.595], [3.081, 6.499, 13.028], [1.146, 9.389, 13.141], [6.092, 6.222, 10.851], [2.45, 4.68, 6.028], [6.457, 4.384, 8.26], [3.416, 8.642, 6.492], [3.221, 0.674, 7.671], [8.301, 5.866, 9.442], [1.993, 8.897, 7.288], [6.089, 3.212, 7.209], [0.469, 8.043, 13.653], [8.752, 9.887, 7.553], [2.376, 6.126, 6.722], [6.188, 8.374, 8.043], [5.011, 3.895, 6.205], [4.042, 1.562, 10.152], [2.013, 5.411, 12.368], [4.668, 1.736, 11.649], [9.232, 0.253, 6.254], [7.686, 5.8, 10.94], [7.266, 0.827, 12.888], [0.744, 7.982, 7.815], [3.233, 3.182, 8.024], [9.786, 8.64, 7.726], [1.157, 7.65, 9.348], [7.53, 5.58, 8.047], [8.826, 3.444, 6.832], [0.48, 1.343, 7.871], [0.002, 1.269, 6.312], [3.533, 9.895, 5.462], [1.866, 5.707, 10.791], [3.462, 3.5, 6.424], [7.404, 2.807, 6.361], [4.726, 8.61, 7.425], [8.807, 0.345, 8.872], [3.287, 2.171, 5.518], [3.932, 8.053, 14.839], [3.953, 1.818, 8.573], [0.659, 2.07, 12.739], [2.821, 0.724, 6.065], [2.603, 3.916, 12.423], [9.991, 2.781, 5.905], [5.281, 3.219, 11.907], [9.069, 2.975, 8.374], [3.78, 7.998, 13.208], [6.768, 6.92, 7.625], [9.789, 1.638, 8.931], [0.836, 6.633, 6.884], [2.193, 2.508, 13.077], [7.237, 9.408, 7.379], [5.117, 8.163, 12.31], [8.712, 0.763, 12.161], [6.699, 4.777, 13.822], [3.229, 7.18, 5.811], [1.272, 0.677, 5.55], [8.49, 6.699, 11.972], [9.466, 9.791, 16.236], [6.049, 8.54, 9.67], [5.674, 1.517, 19.626], [9.222, 7.825, 18.197], [8.377, 1.508, 20.576], [9.664, 4.94, 24.22], [1.607, 4.945, 24.259], [7.175, 3.197, 22.451], [-0.026, 3.859, 17.173], [0.459, -0.31, 23.84], [9.187, 4.872, 15.765], [9.701, 3.189, 22.263], [1.608, 8.439, 24.26], [0.848, 3.884, 19.169], [4.408, 4.951, 24.201], [9.356, -0.356, 20.144], [3.039, 8.444, 22.725], [9.872, 3.088, 20.191], [4.484, 3.242, 20.093], [7.191, 1.249, 16.649], [4.41, 1.451, 24.203], [3.794, 5.384, 15.687], [9.701, 6.691, 22.263], [4.45, 6.696, 22.243], [1.031, 6.646, 19.674], [6.834, 5.146, 16.654], [8.292, 4.947, 22.747], [6.918, 6.775, 18.439], [8.291, 1.447, 22.747], [0.459, 6.692, 23.842], [7.177, 6.699, 22.452], [5.7, -0.301, 23.835], [4.409, 8.448, 24.199], [7.417, 9.823, 16.05], [0.46, 3.191, 23.842], [1.921, -0.309, 22.442], [4.449, 3.194, 22.247], [9.972, 2.242, 15.814], [5.888, 4.596, 20.136], [3.713, 3.746, 18.304], [5.701, 3.198, 23.834], [9.492, 5.403, 18.252], [5.76, 8.524, 20.308], [6.849, 4.949, 24.264], [3.763, -0.13, 18.31], [1.923, 3.194, 22.445], [9.664, 8.447, 24.219], [3.46, 3.522, 16.291], [1.565, 5.123, 16.936], [1.611, 1.44, 24.259], [7.247, 2.396, 13.386], [5.701, 6.699, 23.832], [5.166, 2.874, 15.866], [3.16, 4.799, 20.626], [2.344, 5.403, 18.904], [5.567, 6.566, 19.845], [2.968, 9.173, 20.408], [3.04, 1.444, 22.728], [6.852, 1.45, 24.269], [7.173, -0.3, 22.453], [1.935, 0.136, 19.397], [6.849, 8.45, 24.265], [3.039, 4.946, 22.727], [4.746, -0.372, 20.195], [1.92, 6.694, 22.44], [8.291, 8.45, 22.746], [8.656, 8.357, 20.698], [3.302, 0.488, 15.606], [8.864, 4.88, 20.658], [4.448, -0.303, 22.246], [9.669, 1.441, 24.216], [9.699, -0.313, 22.26], [9.627, 6.653, 20.0], [7.399, 1.567, 18.611], [0.411, 9.26, 19.22], [7.638, 7.651, 15.75], [2.131, 8.252, 16.774], [-0.177, 7.165, 16.074], [1.251, 0.019, 17.303], [0.487, 10.111, 11.846], [2.178, 2.67, 14.699], [2.704, 9.109, 12.762], [5.516, 9.132, 16.63], [9.36, 6.529, 13.876], [3.625, 9.576, 16.568], [0.366, 1.205, 20.099], [0.784, 5.455, 13.425], [1.03, -0.034, 14.37], [5.344, 6.718, 16.459], [1.025, 1.256, 15.785], [3.21, 1.409, 20.549], [1.948, 6.579, 15.237], [7.238, 3.332, 15.504], [5.917, 0.701, 11.958], [1.689, 2.5, 17.089], [8.033, -0.246, 18.619], [8.36, 6.29, 17.012], [0.11, 8.696, 17.201]]}, "notes_on_the_results": {"known_limit": "Where our DFT code holds a lanthanide's 4f shell in the core, it uses pslibrary's PAW files with an added f projector. That projector was set by agreement with VASP, so a repeat in VASP isn't wholly independent. "}, "run_times": ["melt and quench of 2 cells with the learned potential PET-MAD, 64 runs (168 atoms): 2,110 to 5,756 s each on 4 vCPUs (AMD EPYC, Intel Xeon).", "r²SCAN relaxation in our DFT code, 128 runs (168 atoms): 141 to 1,227 s each on 16 vCPUs (AMD EPYC, Intel Xeon).", "HSE06 single point in our DFT code, 4 runs (168 atoms): 643 to 1,823 s each on 16 vCPUs (AMD EPYC, Intel Xeon)."]}